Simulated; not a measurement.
{"formula": "CaMoO4", "space_group": "I4_1/a", "property": "the elastic constants, and the bulk, shear and Young's moduli, in a hybrid", "method": {"name": "small strains in a hybrid, starting from the crystal as relaxed in r²SCAN0", "program": "dft", "run_in": "r²SCAN0", "as_run": ["The DFT code strained the relaxed crystal in r²SCAN0. Its stresses are corrected for a coarse k-mesh by runs of r²SCAN."], "in_general": "The crystal is strained slightly along each independent direction, in the hybrid that relaxed it and its own magnetic order. Each cell's atoms are relaxed on a coarse k-mesh, and r²SCAN's change of stress on a fine one corrects for that, except in a magnetic or correlated insulator, or where a strain nearly closes r²SCAN's gap. The moduli are Hill's means at 0 K. The DFT code relaxes the crystal and each strained cell's atoms, and gives the stresses. Our own scripts combine them and fit the constants."}, "notes": ["The DFT code strained the relaxed crystal in r²SCAN0. Its stresses are corrected for a coarse k-mesh by runs of r²SCAN."], "structure": {"origin_choice": 2, "cell": {"a": 5.203, "c": 11.332}, "sites": [["Ca", "4a", 0, 0.25, 0.125], ["Mo", "4b", 0, 0.25, 0.625], ["O", "16f", 0.1494, 0.0089, 0.7093]], "relaxed_in": "r²SCAN0", "starting_structure": "a measured one from the Crystallography Open Database"}, "values": {"bulk_modulus_in_GPa": 87, "shear_modulus_in_GPa": 43, "Young's_modulus_in_GPa": 111}, "notes_on_the_results": {"notes": ["Elastic constants in GPa (atoms relaxed under strains of about 1%, x along a and y in the plane of a and b): C₁₁ = 158, C₁₂ = 67.1, C₁₃ = 50.7, C₃₃ = 138, C₄₄ = 39.2, C₆₆ = 49.2, C₁₆ = −15.7.", "A polycrystal, by Hill's mean: bulk modulus 87.3 GPa, shear modulus 43.3 GPa, Young's modulus 111 GPa, Poisson's ratio 0.29.", "Held at the hybrid's lattice and not its own, and with its atoms relaxed, r²SCAN gives a bulk modulus of 90.5 GPa and a shear modulus of 42.3 GPa."]}, "run_times": {"this_calculation": ["r²SCAN relaxation in a fixed cell for the elastic constants (12 atoms, 128 k-points, 5 steps): 22 s on 4 vCPUs (AMD EPYC).", "r²SCAN relaxation in a fixed cell for the elastic constants, 4 runs (12 atoms, 128 k-points): from 14 s (6 steps) to 23 s (7 steps) on 16 vCPUs, summing to 77 s.", "r²SCAN0 relaxation in a fixed cell for the elastic constants, 4 runs (12 atoms, 3×3×3 k-mesh): from 53 s (2 steps) to 1.7 min (4 steps) on 16 vCPUs, summing to 5.5 min.", "r²SCAN single point for the elastic constants, 8 runs (12 atoms): from 2 s (3×3×3 k-mesh) to 8 s (128 k-points) on 4 vCPUs (AMD EPYC), summing to 37 s.", "Together these used 1.9 vCPU-hours."]}}